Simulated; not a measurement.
{"material": "Cu(111) on Ti-ended Ti₅Si₃(0001) (Mn₅Si₃ structure)", "family": "metal films on silicides and a germanide", "design": {"metal": "Cu(111)", "substrate": "Ti5Si3(0001):Ti"}, "interface": "Cu(111) on Ti-ended Ti₅Si₃(0001) (Mn₅Si₃ structure)", "metal_structure": "fcc", "model": "A clean film on a clean face, at 0 K. It is strained to a common cell with at least six of its atoms to a layer, and never to a smaller one or a multiple of that, even where the two lattices match, so it usually meets the face at many different sites. The work of adhesion is the work to part them, or twice the metal's surface energy if that is less. The contact angle follows from it by the Young–Dupré equation.", "method": "r²SCAN+rVV10 with PAW at 450 eV, in the DFT code. The learned potential PET-MAD searched for the face's reconstruction and the film's placing, and DFT relaxed the lowest that it found, with the ceramic's lower half held and the film's outer layers rigid. There is no dipole correction. Each material's crystal and surface energy, and an insulator's band edges, were calculated once beforehand, and aren't among this design's timed runs.", "check_against_measurements": {"summary": "No measurement of wetting was found for these crystals, so the values are unchecked. On insulating oxides and halides, the same method's changes were 0.73 J/m² off, against 0.84 for predicting none.", "properties": {}}, "warnings": ["This face's ending names its highest atoms, or an ionic crystal's highest cation, which needn't make up its whole outer plane."], "work_of_adhesion_J_per_m2": 2.94, "work_to_part_J_per_m2": 2.94, "work_to_part_before_sides_relax_J_per_m2": 4.2, "work_to_part_by_PET_MAD_J_per_m2": 2.5, "given_back_as_sides_relax_J_per_m2": {"film": 0.97, "ceramic": 0.29}, "contact_angle_degrees": 54, "metal_surface_energy_J_per_m2": 1.85, "ceramic_surface_energy_mean_of_both_faces_J_per_m2": 2.35, "first_layer_above_highest_ceramic_atom_angstrom": 1.58, "first_layer_to_nearest_ceramic_atom": {"Cu–Ti": {"least_angstrom": 2.25, "mean_angstrom": 2.7, "film_atoms": 9, "film_atoms_near_the_least": 2, "near_means_within_angstrom": 0.35}, "Cu–Si": {"least_angstrom": 2.47, "mean_angstrom": 3.35, "film_atoms": 9, "film_atoms_near_the_least": 3, "near_means_within_angstrom": 0.35}}, "in_the_top_angstrom_of_a_cell_of_the_bare_face": "2 Ti", "area_angstrom2": 47.8, "film_principal_strains": [-0.0161, -0.0161], "angle_as_laid_between_film_shortest_in_plane_bond_and_face_shortest_repeat_degrees": 0.0, "k_mesh": [4, 4, 1], "crystals": ["Ti₅Si₃ is indexed in P63/mcm, with a = 7.432 Å, c = 5.100 Å, as DFT relaxed it. It started from the Crystallography Open Database's entry 1541130, which PET-MAD relaxed first."], "structure_relaxed_by_PET_MAD": {"cell_angstrom": [[-3.716, 6.436, 0.0], [-7.432, 0.0, 0.0], [0.0, 0.0, 27.994]], "elements": ["Ti", "Ti", "Ti", "Si", "Si", "Si", "Ti", "Ti", "Ti", "Ti", "Ti", "Si", "Si", "Si", "Ti", "Ti", "Ti", "Ti", "Ti", "Si", "Si", "Si", "Ti", "Ti", "Ti", "Ti", "Ti", "Si", "Si", "Si", "Ti", "Ti", "Cu", "Cu", "Cu", "Cu", "Cu", "Cu", "Cu", "Cu", "Cu", "Cu", "Cu", "Cu", "Cu", "Cu", "Cu", "Cu", "Cu", "Cu", "Cu", "Cu", "Cu", "Cu", "Cu", "Cu", "Cu", "Cu", "Cu", "Cu", "Cu", "Cu", "Cu", "Cu", "Cu", "Cu", "Cu", "Cu"], "positions_angstrom": [[-5.559, 0.001, 5.673], [-4.653, 4.814, 5.672], [-8.368, 1.624, 5.672], [-2.872, 0.001, 5.5], [-5.994, 2.489, 5.5], [-9.71, 3.949, 5.503], [-3.716, 2.146, 6.614], [-7.43, 4.292, 6.614], [-1.835, 0.001, 8.087], [-6.514, 1.591, 8.088], [-10.229, 4.846, 8.089], [-4.486, 0.0, 8.052], [-5.188, 3.886, 8.053], [-8.904, 2.551, 8.052], [-7.432, 4.291, 9.327], [-3.716, 2.145, 9.327], [-5.58, -0.002, 10.61], [-4.636, 4.834, 10.612], [-0.922, 1.6, 10.611], [-2.914, -0.001, 10.635], [-5.972, 2.525, 10.63], [-2.255, 3.908, 10.632], [-3.715, 2.146, 11.893], [-7.43, 4.288, 11.892], [-1.802, -0.001, 13.255], [-6.525, 1.562, 13.25], [-2.811, 4.872, 13.248], [-8.183, 6.434, 13.119], [-5.194, 3.873, 13.122], [-1.478, 2.564, 13.117], [-7.429, 4.288, 14.422], [-3.711, 2.143, 14.415], [-12.358, 8.531, 15.55], [-9.872, 8.653, 16.029], [-14.843, 8.583, 16.677], [-11.132, 6.431, 15.734], [-8.697, 6.441, 15.559], [-13.686, 6.417, 16.027], [-13.548, 10.662, 16.02], [-11.122, 10.724, 16.694], [-16.058, 10.757, 15.561], [-13.54, 9.33, 18.418], [-11.115, 9.211, 18.427], [-16.136, 9.329, 18.421], [-12.35, 7.171, 18.032], [-9.872, 7.134, 18.053], [-14.834, 7.084, 18.419], [-14.859, 11.436, 18.032], [-12.44, 11.479, 18.424], [-17.241, 11.492, 18.426], [-14.836, 10.015, 20.438], [-12.359, 10.015, 20.438], [-9.882, 10.015, 20.438], [-13.598, 7.869, 20.438], [-11.121, 7.869, 20.438], [-8.643, 7.869, 20.438], [-12.359, 5.724, 20.438], [-9.882, 5.724, 20.438], [-7.405, 5.724, 20.438], [-12.359, 8.584, 22.494], [-9.882, 8.584, 22.494], [-14.836, 8.584, 22.494], [-11.121, 6.439, 22.494], [-8.643, 6.439, 22.494], [-13.598, 6.439, 22.494], [-13.598, 10.73, 22.494], [-11.121, 10.73, 22.494], [-16.075, 10.73, 22.494]]}, "structure_relaxed_by_DFT": {"cell_angstrom": [[-3.716, 6.436, 0.0], [-7.432, 0.0, 0.0], [0.0, 0.0, 27.994]], "elements": ["Ti", "Ti", "Ti", "Si", "Si", "Si", "Ti", "Ti", "Ti", "Ti", "Ti", "Si", "Si", "Si", "Ti", "Ti", "Ti", "Ti", "Ti", "Si", "Si", "Si", "Ti", "Ti", "Ti", "Ti", "Ti", "Si", "Si", "Si", "Ti", "Ti", "Cu", "Cu", "Cu", "Cu", "Cu", "Cu", "Cu", "Cu", "Cu", "Cu", "Cu", "Cu", "Cu", "Cu", "Cu", "Cu", "Cu", "Cu", "Cu", "Cu", "Cu", "Cu", "Cu", "Cu", "Cu", "Cu", "Cu", "Cu", "Cu", "Cu", "Cu", "Cu", "Cu", "Cu", "Cu", "Cu"], "positions_angstrom": [[-5.559, 0.001, 5.673], [-4.653, 4.814, 5.672], [-8.368, 1.624, 5.672], [-2.872, 0.001, 5.5], [-5.994, 2.489, 5.5], [-9.71, 3.949, 5.503], [-3.716, 2.146, 6.614], [-7.43, 4.292, 6.614], [-1.835, 0.001, 8.087], [-6.514, 1.591, 8.088], [-10.229, 4.846, 8.089], [-4.486, 0.0, 8.052], [-5.188, 3.886, 8.053], [-8.904, 2.551, 8.052], [-7.432, 4.291, 9.327], [-3.716, 2.145, 9.327], [-5.587, 0.001, 10.58], [-4.637, 4.841, 10.58], [-0.921, 1.598, 10.58], [-2.92, 0.001, 10.63], [-5.971, 2.53, 10.629], [-2.255, 3.909, 10.629], [-3.714, 2.148, 11.868], [-7.431, 4.292, 11.866], [-1.801, 0.003, 13.256], [-6.529, 1.562, 13.254], [-2.813, 4.879, 13.254], [-8.185, 6.438, 13.088], [-5.195, 3.877, 13.092], [-1.477, 2.567, 13.092], [-7.429, 4.298, 14.344], [-3.713, 2.15, 14.339], [-12.37, 8.55, 15.508], [-9.883, 8.655, 15.981], [-14.862, 8.582, 16.589], [-11.145, 6.44, 15.688], [-8.707, 6.448, 15.498], [-13.693, 6.423, 15.988], [-13.575, 10.678, 15.98], [-11.15, 10.725, 16.601], [-16.074, 10.762, 15.504], [-13.538, 9.326, 18.302], [-11.119, 9.215, 18.32], [-16.14, 9.333, 18.318], [-12.348, 7.17, 18.001], [-9.869, 7.129, 17.991], [-14.839, 7.08, 18.312], [-14.867, 11.441, 18.009], [-12.436, 11.479, 18.327], [-17.254, 11.48, 18.311], [-14.835, 10.009, 20.32], [-12.358, 10.009, 20.32], [-9.881, 10.009, 20.32], [-13.597, 7.864, 20.32], [-11.12, 7.864, 20.32], [-8.642, 7.864, 20.32], [-12.358, 5.718, 20.32], [-9.881, 5.718, 20.32], [-7.404, 5.718, 20.32], [-12.358, 8.579, 22.376], [-9.881, 8.579, 22.376], [-14.836, 8.579, 22.376], [-11.12, 6.433, 22.376], [-8.642, 6.433, 22.376], [-13.597, 6.433, 22.376], [-13.597, 10.724, 22.376], [-11.12, 10.724, 22.376], [-16.074, 10.724, 22.376]]}, "run_times": ["search of a film's placings with PET-MAD (68 atoms): 40 s on 16 vCPUs (Intel Xeon).", "r²SCAN+rVV10 relaxation of a slab, 5 runs (32 to 68 atoms): 39 to 529 s each on 16 vCPUs (AMD EPYC, Intel Xeon)."]}